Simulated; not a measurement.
{"formula": "CaIn2HfO6", "space_group": "R3", "property": "relaxed structure and formation energy", "method": {"name": "r²SCAN", "program": "dft", "known_error": "On oxides and halides in our tests, it missed measured formation enthalpies by 0.07 eV per atom and volumes by 1% on average. Its competing phases and elements may have used one too. Put on one zero, their energies agreed within 0.13 meV per atom in nine of ten, but about one magnetic run in fifty ended in another state."}, "notes": ["A learned potential took the relaxation's first steps, and DFT finished it. No distortion of lower symmetry was looked for, except any that an order of spins or orbitals brings, so the crystal may be unstable against one.", "The values with spin–orbit coupling rest on a further run, with no atom moved. All the others leave it out.", "The hull is built from a list of measured and predicted phases of these elements, in the same method. Most of those were relaxed by a learned potential and then loosely by DFT, which in a few left the potential's cell as it was.", "In our tests the cohesive energies of 22 transition metals missed by 0.4 eV per atom on average, and a compound carries its elements' errors in proportion.", "A label such as In1 counts that element's sites, in the structure's order.", "Our list of phases has no other structure of this formula, so none was compared.", "The gap in r²SCAN is typically 20 to 30% too narrow, by our tests."], "values": {"formation_energy_eV_per_atom": -2.685, "energy_above_hull_meV_per_atom": 67, "cohesive_energy_eV_per_atom": 5.71, "band_gap_eV": 3.24, "gap_is_direct": false, "least_direct_gap_eV": 3.29, "density_g_per_cm3": 6.9, "volume_Å3_per_atom": 13.1, "magnetic_order": "none", "formation_energy_with_spin_orbit_eV_per_atom": -2.683, "band_gap_with_spin_orbit_eV": 3.24, "least_direct_gap_with_spin_orbit_eV": 3.28, "dimensions_of_bonding": 3, "is_polar": true, "nearest_neighbours_Å": {"Hf–O": 2.07, "In–O": 2.11, "Ca–O": 2.27}, "neighbours": {"Ca": "6 O (3 at 2.27 and 3 at 2.45 Å) [CaO₆ octahedron, angles 76 to 107°]", "In1": "6 O (3 at 2.11 and 3 at 2.29 Å) [InO₆ octahedron, angles 79 to 104°]", "In2": "6 O (3 at 2.15 and 3 at 2.25 Å) [InO₆ octahedron, angles 74 to 102°]", "Hf": "6 O (3 at 2.07 and 3 at 2.14 Å) [HfO₆ octahedron, angles 78 to 103°]", "O1": "1 Hf at 2.07 Å, 2 In at 2.15 and 2.29 Å and 1 Ca at 2.45 Å", "O2": "2 In at 2.11 and 2.25 Å, 1 Hf at 2.14 Å and 1 Ca at 2.27 Å"}, "shortest_distances_of_other_pairs_Å": {"In–Hf": 3.1, "Ca–In": 3.2, "Ca–Hf": 3.95}, "lowest_mixture_of_other_formulas": [{"formula": "In2O3", "space_group": "Ia-3", "share_of_atoms": 0.5, "formation_energy_eV_per_atom": -1.851, "structure_is_from": "the Materials Project"}, {"formula": "CaHfO3", "space_group": "Pnma", "share_of_atoms": 0.5, "formation_energy_eV_per_atom": -3.654, "structure_is_from": "the Materials Project"}], "energy_above_that_mixture_meV_per_atom": 67}, "structure": {"cell": {"a": 5.548, "c": 14.742}, "sites": [["Ca", "3a", 0, 0, 0], ["In", "3a", 0, 0, 0.2171], ["In", "3a", 0, 0, 0.7197], ["Hf", "3a", 0, 0, 0.5096], ["O", "9b", 0.0146, 0.3564, 0.7832], ["O", "9b", 0.0657, 0.6916, 0.2761]], "relaxed_in": "r²SCAN", "before_relaxation": {"source": "a calculated one from the Alexandria database", "space_group": "R3", "cell": {"a": 5.601, "c": 14.925}, "sites": [["Ca", "3a", 0, 0, 0], ["In", "3a", 0, 0, 0.2169], ["In", "3a", 0, 0, 0.7195], ["Hf", "3a", 0, 0, 0.5097], ["O", "9b", 0.0116, 0.3569, 0.7823], ["O", "9b", 0.0642, 0.6882, 0.2747]]}}, "notes_on_the_results": {"notes": ["Through its 6 O, Ca shares a face with 1 In, edges with 3 In, and corners with 3 In and 6 Hf. Through its 6 O, In1 shares a face with 1 Ca, edges with 3 Hf, and corners with 3 Ca and 6 In (In–O–In 129 to 137°). Through its 6 O, In2 shares a face with 1 Hf, edges with 3 Ca, and corners with 6 In (In–O–In 129 to 137°) and 3 Hf. Through its 6 O, Hf shares a face with 1 In, edges with 3 In, and corners with 6 Ca and 3 In.", "The formation energy is relative to fcc Ca, tetragonal In, hcp Hf and O₂ molecules.", "No moments survive from a start with parallel spins.", "The band gap is indirect, from a point near k = (0.61, −0.28, 0.22) to Γ. The least direct gap lies at Γ. Here k is in the reciprocal axes of the conventional cell."]}, "run_times": {"relaxation_and_ground_state": ["The learned potential PET-MAD, first guess at the structure, which DFT may not use (10 atoms): 12 s on 4 vCPUs (AMD EPYC).", "r²SCAN single point, 3 runs (10 atoms): from 8 s (4×4×4 k-mesh) to 21 s (7×7×7 k-mesh) on 4 vCPUs (AMD EPYC), summing to 43 s.", "r²SCAN relaxation (10 atoms, 4×4×4 k-mesh, 4 steps): 11 s on 4 vCPUs (AMD EPYC).", "r²SCAN single point with band energies, 3 runs (10 atoms, 4×4×4 k-mesh): from 12 s (bands at 19 k-points) to 19 s (bands at 89 k-points) on 4 vCPUs (AMD EPYC), summing to 48 s.", "r²SCAN+SOC single point with band energies (10 atoms, 4×4×4 k-mesh, bands at 10 k-points): 10 s on 16 vCPUs (AMD EPYC).", "Together these used 10 vCPU-minutes."]}}